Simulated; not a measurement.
{"formula": "TlHgAuTe2", "space_group": "P2/c", "property": "optical response and colour of a metal", "method": {"name": "r²SCAN+rVV10", "program": "dft", "known_error": "In our tests on 21 metals, its reflectance near 633 nm missed the measured one by 4 percentage points in the median, but by 19 to 28 in copper, TiN and AuAl₂, and in an earlier test by 38 in VN."}, "notes": ["The spectrum is that of independent particles, without local fields or spin–orbit coupling. The free electrons' damping isn't calculated, but taken as 0.1 eV. The transitions between bands are smeared by 0.1 eV, and their lifetimes, which would smooth peaks and dips, are left out.", "A reflectance is a flat surface's at normal incidence, and the colour is that of its mirror reflection in daylight. They and ε are means over polarisations. The film is free-standing and has that mean ε, and the sunlight is AM1.5G. The sphere is far smaller than the wavelength, and a value for a range is a mean over photon energy. The dip is the lowest clear local minimum from 390 to 750 nm, and its place is only rough.", "r²SCAN+rVV10 puts the filled d bands of Au too high, so any transitions from them begin too low, in a true metal by some tenths of an eV."], "caution": "Some of these results are doubtful; see the notes after them.", "structure": {"cell": {"a": 5.148, "b": 7.565, "c": 8.183, "beta": 99.74}, "sites": [["Tl", "2e", 0, 0.4209, 0.25], ["Hg", "2f", 0.5, 0.0097, 0.25], ["Au", "2b", 0.5, 0.5, 0], ["Te", "4g", 0.2347, 0.2025, 0.9676]], "relaxed_in": "r²SCAN+rVV10", "starting_structure": "a calculated one from the Alexandria database"}, "values": {"unscreened_plasma_energy_of_free_electrons_eV": null, "polarisation_of_plasmon_and_onset": "none, as they are those of the mean ε", "lowest_plasmon_eV": null, "interband_onset_eV": 0.64, "reflectance_percent": {"450 nm": 42, "550 nm": 40, "633 nm": 41, "650 nm": 42}, "permittivity_at_633_nm": {"ε1": 9.0, "ε2": 13}, "dip_in_reflectance": {"wavelength_nm": 580, "reflectance_percent": 40}, "interband_ε2": {"0.5 eV": 0.64, "0.75 eV": 2.2, "1 eV": 8.5, "1.25 eV": 12, "1.5 eV": 18, "2 eV": 13, "3 eV": 15, "5 eV": 7.6}, "colour_CIELAB": {"L*": 70, "a*": 1, "b*": -2, "C*": 2}, "sunlight_absorbed_by_an_opaque_piece_percent": 57, "daylight_through_a_10_nm_film_percent": 32, "width_of_hyperbolic_range_eV": 0.0, "absorption_of_a_small_sphere_in_water_um2_per_um3": {"400 to 700 nm": 11, "700 to 1350 nm": 3.2}, "mean_interband_ε2_from_800_to_2500_nm": 8.5}, "ground_state": {"method": "r²SCAN+rVV10", "program": "dft", "energy_above_hull_meV_per_atom": 55, "magnetic_order": "none"}, "notes_on_the_results": {"notes": ["In this method it is a semimetal, whose few free carriers depend on how the Fermi level is smeared. Their plasma energy comes out about 0.5 eV, which is too rough to count as a value, and the plasmon gets none either.", "Up to 8 eV, the mean ε₂ of the transitions between bands has local peaks of 18 at 1.6 eV and 15 at 3.0 eV. It first reaches 1 at 0.64 eV.", "At 633 nm, by axis, ε is 6.8 + 11i at 7° from a, 7.4 + 12i along b and 13 + 17i nearly perpendicular to the ab plane. Depending on the polarisation, the reflectance runs from 36 to 47%, a contrast of 11 points.", "The absorption of a small sphere of it in water has no strong, clear peak between 0.5 and 5 eV, but rises to 68 μm² per μm³ by 5 eV. The sphere's plasmon needs ε₁ near −3.5 and a small ε₂.", "From 3.10 eV to 4.60 eV, ε₁ is negative for one polarisation and positive for another. But to count as hyperbolic it has to be larger in size than ε₂ in both, and no such range is 0.05 eV wide. Within that stretch it comes nearest at 3.40 eV, where ε is −2.6 + 13i at 21° from c and 5.5 + 11i at 11° from a.", "The remaining notes are on the crystal's structure and ground state.", "The ground state's bands, in r²SCAN+rVV10, touch or overlap only slightly, and that functional can close a real gap."]}, "run_times": {"this_property": ["r²SCAN+rVV10 single point with independent-particle optics (10 atoms, 216 k-points, 108-point k-mesh for the optics, 170 bands, k·p interpolation between the k-points): 30 s on 16 vCPUs (AMD EPYC)."]}}